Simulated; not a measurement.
{"series": "Guests put into the same voids of amorphous Ru₅₀Zr₅₀, in which only the guest changes", "guest": "In", "host": "amorphous Ru₅₀Zr₅₀", "what": "One extra In atom, put in turn into each cell's roomiest void and the roomiest that lies 4.5 Å or more from that, and the lowest way that was found out of the place in which it comes to rest. That can be the site of a host atom, which it has pushed away. These are single hops, often uphill or with neighbours moving too, and not a path across the film.", "method": "Plane-wave PAW DFT in our DFT code, in neutral cells at the host's own lattice, with a Gaussian smearing of 0.1 eV and no vibrational terms. r²SCAN relaxed the atoms to about 0.025 eV/Å, and ran climbing-image elastic bands to 0.06, at the one k-point (¼, ¼, ¼) and without the program's default test that a top has only one unstable direction. Its energies are single points with a search for lower electronic states, on a shifted 2×2×2 mesh, with a smooth cutoff centred on 510 eV, and are extrapolated to no smearing. PBEsol and RPBE have the same structures, scaled to the host's volume in that functional, with no relaxation or search of their own, so a very low barrier can come out negative. They start from r²SCAN's state, or for a foreign guest from V to Ni afresh, with a moment on it.", "search": "The learned potential PET-MAD-S 1.6 let the guest fall, up to six times, to any lower state that it found within 2 Å or behind a barrier under 0.3 eV. It then pulled it in up to 16 directions until it rested in a well 2 Å or more away, and relaxed up to six of those paths. r²SCAN ran up to four of the lowest. From r²SCAN's start, another learned potential then made bands to up to 32 points around the guest, and r²SCAN ran up to three of the lowest. Where r²SCAN met a lower start, both searches proposed again from there, for up to six rounds in all. r²SCAN's lowest band from the last start that moves the guest 1.8 Å or more is given, with any that ends in a well preferred.", "definitions": "The solution energy is the cell's with the guest, less the host's and that of an atom of the guest's element. Where the host relaxed to a lower state once the guest was taken out, that state is the reference (host_settled_by_eV). The barrier is the path's top over its start, and the top over the element is the sum of those two. Any settling of the glass along the path counts in its top and end. An element's reference is its crystal, relaxed in each functional: body-centred tetragonal In. A rate is (kT/h) exp(−barrier/kT), with that prefactor assumed, for a guest that is already at the start. It ignores the hop back, and so is no rate of diffusion. Neighbours lie within 0.45 Å of the sum of the two covalent radii. Charges and volumes are Bader's, and are null where the program warned of unstable basins at or beside the guest, and for Be, whose charges proved erratic. Moments are Hirshfeld's, and in a host that is otherwise no magnet a small one on the cell alone may be an artefact. atoms_near lists those within 3.6 Å of the guest, by their x, y and z from it in Å. band is at the one k-point, and gives each image's distance of the guest from its start in Å, and its energy in eV. Of the other bands, an unfinished one was usually stopped as too high, so its top is no saddle, and one to no well ends under 0.05 eV below its top. band's_warnings are the program's own codes. estimated_change_at_a_relaxed_volume_eV comes from the pressures and the bulk modulus, and isn't included in any value.", "lab_check": "This missed its check. In 16 scored cases in glasses of metals alone, the main method's mean barrier was on average 48% from the measured activation energy of diffusion (Hahn et al., 1987; Dörner and Mehrer, 1991; Sharma et al., 1994; Faupel et al., 2003; Rigoni et al., 2024), and too low in all, where our mark was 20%. So these single hops' barriers and rates shouldn't be taken for those of long-range diffusion. Changes between guests in one glass were off by a mean of 0.18 eV, or 65% of their measured size, and 8 of the 8 over 0.3 eV had the right sign. Ag's mean barrier in CuZr was 32% over a doubtful measurement that we had set aside beforehand. No solution energy was checked.", "known_errors": "Sites differ, so in nitrides and carbides a case's mean solution energy has a standard error of about 0.24 eV (34% of its typical size), and its mean barrier one of 0.23 eV (18%). In other hosts those are 0.16 eV (26%) and 0.18 eV (16%). A missed path leaves a barrier too high, and a missed site leaves a solution energy too high and usually its barrier too low. A settling of the glass that no run exposed counts as binding, and leaves a solution energy too low. The later rounds of the search lowered the first round's top by over 0.1 eV in 161 of 791 voids. In 5% of hops the motion across the top is chiefly the host's, so the barrier of the guest's own step may differ. In 15 cases, a search twice as hard from another seed moved 90 solution energies by a mean of 0.24 eV (31% of their mean size): 22 down and 14 up by over 0.1 eV, and at worst by 2.0. It moved 88 barriers by a mean of 0.29 eV (22% of their mean size): 22 down and 24 up by over 0.1 eV, and at worst by 2.5. It moved those 15 cases' mean barriers by a mean of 0.16 eV (12% of their mean size). Going from the one k-point to the mesh moved 1309 barriers of voids and vacancies by a mean of 0.05 eV (5% of their mean size), and a 3×3×3 mesh then moved 16 voids' barriers by a mean of 0.02 eV (1% of their mean size). VASP's r²SCAN, on the same structures, differed from 23 barriers by a mean of 0.005 eV (0.5% of their mean size). The test of a top's order left 13 voids' barriers unchanged, 12 of them in metallic glasses. Three more, in trial cells of nitrides, gave no comparison, as the repeat found a lower start. No larger cell was tried.", "the_host": {"cells": "3 periodic cells with no surface, chosen from four or five for a low energy and no strong Bragg peak, though so small a cell can be partly ordered or demixed. Learned potentials quenched them from the melt (NEP89, under 1 GPa, at about 7 and 30 K/ps; PET-MAD-S 1.6 at about 50 K/ps). The learned PET-MAD-S 1.6 annealed each briefly and kept whichever of 570 or more local disturbances, swaps of unlike atoms among them, lowered it, and r²SCAN relaxed it to about zero stress. Such a glass can still settle further, and a deposited film can be more porous, less pure or crystalline.", "atoms_in_a_cell": {"Ru": 50, "Zr": 50}, "in_r²SCAN_without_spin": {"density_g_cm3": 8.82, "one_cell's_rough_bulk_modulus_GPa": 170, "states_at_the_Fermi_level_per_eV_and_atom": 0.71}}, "over_the_voids": {"solution_energy_eV": {"count": 6, "mean": {"r²SCAN": 0.0, "PBEsol": -0.04, "RPBE": 0.16}, "r²SCAN's_range": [-0.37, 0.55], "r²SCAN's_standard_error": 0.14, "methods'_agreement_beyond_0.05_eV": {"on_each_member's_sign": {"agree": 3, "disagree": 1, "too_close_to_tell": 2}, "on_each_pair's_order": {"agree": 11, "disagree": 3, "too_close_to_tell": 1}}}, "barrier_eV": {"count": 6, "mean": {"PBEsol": 1.75, "RPBE": 1.56}, "r²SCAN's_range": [0.28], "r²SCAN's_standard_error": 0.38, "methods'_agreement_beyond_0.05_eV": {"on_each_member's_sign": {"agree": 6, "disagree": 0}, "on_each_pair's_order": {"agree": 14, "disagree": 1}}}, "top_over_the_element_eV": {"count": 6, "mean": {"PBEsol": 1.71, "RPBE": 1.72}, "r²SCAN's_range": [0.83], "r²SCAN's_standard_error": 0.32, "methods'_agreement_beyond_0.05_eV": {"on_each_member's_sign": {"agree": 6, "disagree": 0}, "on_each_pair's_order": {"agree": 13, "disagree": 1, "too_close_to_tell": 1}}}}, "voids": [{"cell": 1, "took_the_site_of_a_host_atom": "Ru", "solution_energy_eV": {"r²SCAN": -0.31, "PBEsol": -0.42, "RPBE": -0.15}, "barrier_eV": {"r²SCAN": 1.96, "PBEsol": 2.14, "RPBE": 1.87}, "top_over_the_element_eV": {"r²SCAN": 1.64, "PBEsol": 1.72, "RPBE": 1.72}, "end_over_start_eV": {"r²SCAN": 1.79, "PBEsol": 1.92, "RPBE": 1.69}, "log10_of_the_hop's_rate_per_s": {"100 °C": {"r²SCAN": -13.5, "PBEsol": -16.0, "RPBE": -12.4, "spread": 3.6}, "400 °C": {"r²SCAN": -1.5, "PBEsol": -2.9, "RPBE": -0.9, "spread": 2.0}}, "in_r²SCAN": {"start's_distance_from_the_void_Å": 1.7, "at_the_start": {"neighbours": {"Ru": {"count": 4, "shortest_Å": 2.7, "mean_Å": 2.8}, "Zr": {"count": 6, "shortest_Å": 2.97, "mean_Å": 3.04}}, "charge_e": -0.33, "volume_Å³": 20.9, "moment_μB": 0.0, "atoms_near": "Ru -0.23 -2.54 0.87; Ru -2.37 0.86 -1.11; Ru -0.65 2.78 0.19; Ru 1.74 -0.89 2.12; Zr 2.88 0.73 -0.07; Zr 0.71 1.67 2.40; Zr 0.86 2.16 -1.95; Zr -2.05 -2.07 -0.94; Zr 0.96 -2.26 -1.84; Zr -2.74 0.04 1.41; Ru 2.60 -2.27 0.16"}, "host_atoms_displaced_over_1_Å_at_the_start": {"Ru": 1}, "rise_in_the_cell's_pressure_on_insertion_GPa": 1.83, "estimated_change_at_a_relaxed_volume_eV": {"solution_energy": -0.12, "barrier": -0.15}, "at_the_top": {"neighbours": {"Ru": {"count": 2, "shortest_Å": 2.67, "mean_Å": 2.74}, "Zr": {"count": 7, "shortest_Å": 2.92, "mean_Å": 3.07}}, "charge_e": -0.7, "volume_Å³": 25.1, "moment_μB": 0.0, "atoms_near": "Ru 1.13 2.16 1.10; Ru -2.39 -0.70 1.31; Zr -0.22 -1.10 2.69; Zr 0.35 -0.68 -2.84; Zr -0.73 -2.95 0.11; Zr 2.41 1.48 -1.25; Zr -0.48 2.58 -1.66; Zr -2.85 0.51 -1.19; Zr -1.89 2.19 1.55"}, "moving_most_across_the_top": "Ru, 5.0 Å from the guest", "at_the_end": {"neighbours": {"Ru": {"count": 2, "shortest_Å": 2.71, "mean_Å": 2.91}, "Zr": {"count": 7, "shortest_Å": 2.87, "mean_Å": 3.04}}, "charge_e": -0.79, "volume_Å³": 25.8, "moment_μB": 0.0}, "jump_Å": 2.33, "neighbours_left_behind": 5, "other_atoms_that_moved_over_1_Å": ["Ru 2.7", "Ru 2.0", "Ru 1.5"], "band": [[0.0, 0.0], [0.2, 0.21], [0.6, 0.61], [1.0, 1.24], [1.4, 1.82], [1.9, 1.86], [2.1, 2.04], [2.1, 1.96], [2.3, 1.82], [1.9, 1.8], [2.3, 1.82]], "band's_warnings": ["neb_end_point"], "other_bands'_tops_eV": ["3.04", "2.20 (unfinished)", "2.55 (unfinished)", "3.46 (unfinished)"], "moved_with_spin": false, "rise_in_the_cell's_pressure_from_start_to_top_GPa": 0.99}}, {"cell": 1, "took_the_site_of_a_host_atom": "Zr", "solution_energy_eV": {"r²SCAN": 0.18, "PBEsol": 0.02, "RPBE": 0.34}, "barrier_eV": {"r²SCAN": 1.07, "PBEsol": 1.13, "RPBE": 0.97}, "top_over_the_element_eV": {"r²SCAN": 1.25, "PBEsol": 1.15, "RPBE": 1.31}, "end_over_start_eV": {"r²SCAN": 0.24, "PBEsol": 0.38, "RPBE": 0.23}, "log10_of_the_hop's_rate_per_s": {"100 °C": {"r²SCAN": -1.5, "PBEsol": -2.4, "RPBE": -0.2, "spread": 2.2}, "400 °C": {"r²SCAN": 5.2, "PBEsol": 4.7, "RPBE": 5.9, "spread": 1.2}}, "in_r²SCAN": {"start's_distance_from_the_void_Å": 2.1, "at_the_start": {"neighbours": {"Ru": {"count": 5, "shortest_Å": 2.8, "mean_Å": 2.88}, "Zr": {"count": 7, "shortest_Å": 3.01, "mean_Å": 3.19}}, "charge_e": -0.16, "volume_Å³": 20.9, "moment_μB": 0.0, "atoms_near": "Ru 1.14 -1.24 -2.24; Ru 1.21 2.42 0.74; Ru -1.57 -2.28 0.65; Ru 0.76 -1.35 2.42; Zr 1.08 -2.81 -0.06; Zr -0.75 0.85 -2.85; Ru -2.96 0.46 0.72; Zr -1.45 2.69 0.38; Zr -0.24 1.13 2.88; Zr 2.68 0.13 1.80; Zr -2.70 -1.24 -1.50; Zr 3.00 1.60 -0.98"}, "host_atoms_displaced_over_1_Å_at_the_start": {"Zr": 2}, "rise_in_the_cell's_pressure_on_insertion_GPa": 1.54, "estimated_change_at_a_relaxed_volume_eV": {"solution_energy": -0.08, "barrier": -0.12}, "at_the_top": {"neighbours": {"Ru": {"count": 2, "shortest_Å": 2.71, "mean_Å": 2.71}, "Zr": {"count": 8, "shortest_Å": 2.92, "mean_Å": 3.11}}, "charge_e": -0.63, "volume_Å³": 24.1, "moment_μB": 0.0, "atoms_near": "Ru 0.13 -2.25 -1.50; Ru 0.25 1.92 1.92; Zr -0.51 -2.66 1.08; Zr 2.64 1.27 -0.12; Zr -1.87 -0.05 -2.31; Zr -0.08 2.93 -0.93; Zr 1.81 -0.47 2.50; Zr -2.36 1.81 1.05; Zr 2.66 -2.04 -0.11; Zr 1.22 -0.13 -3.13"}, "moving_most_across_the_top": "Zr, 2.9 Å from the guest", "at_the_end": {"neighbours": {"Ru": {"count": 2, "shortest_Å": 2.68, "mean_Å": 2.72}, "Zr": {"count": 8, "shortest_Å": 2.8, "mean_Å": 3.04}}, "charge_e": -0.68, "volume_Å³": 22.5, "moment_μB": 0.0}, "jump_Å": 1.96, "neighbours_left_behind": 5, "other_atoms_that_moved_over_1_Å": ["Zr 2.5", "Zr 1.3"], "band": [[0.0, 0.0], [0.1, 0.09], [0.2, 0.34], [0.5, 0.55], [0.8, 0.82], [1.2, 1.01], [1.4, 1.05], [1.7, 0.88], [1.9, 0.36], [2.0, 0.2]], "other_bands'_tops_eV": ["1.16", "1.76 (unfinished)", "2.62 (unfinished)"], "moved_with_spin": false, "rise_in_the_cell's_pressure_from_start_to_top_GPa": 0.9}}, {"cell": 2, "took_the_site_of_a_host_atom": "Ru", "solution_energy_eV": {"r²SCAN": -0.37, "PBEsol": -0.08, "RPBE": -0.12}, "barrier_eV": {"r²SCAN": 1.76, "PBEsol": 1.76, "RPBE": 1.65}, "top_over_the_element_eV": {"r²SCAN": 1.39, "PBEsol": 1.67, "RPBE": 1.53}, "end_over_start_eV": {"r²SCAN": 0.26, "PBEsol": 0.15, "RPBE": 0.31}, "log10_of_the_hop's_rate_per_s": {"100 °C": {"r²SCAN": -10.9, "PBEsol": -10.9, "RPBE": -9.4, "spread": 1.5}, "400 °C": {"r²SCAN": 0.0, "PBEsol": 0.0, "RPBE": 0.8, "spread": 0.8}}, "in_r²SCAN": {"start's_distance_from_the_void_Å": 1.9, "at_the_start": {"neighbours": {"Ru": {"count": 3, "shortest_Å": 2.77, "mean_Å": 2.94}, "Zr": {"count": 8, "shortest_Å": 2.94, "mean_Å": 3.11}}, "charge_e": -0.86, "volume_Å³": 24.8, "moment_μB": 0.0, "atoms_near": "Ru -0.32 -1.62 -2.22; Zr -1.06 -1.45 2.33; Zr 1.96 2.21 -0.02; Ru -1.57 2.32 -1.07; Zr -3.01 -0.06 -0.09; Ru -1.83 -2.42 -0.22; Zr 0.12 1.24 -2.78; Zr 2.49 -0.55 -1.77; Zr -1.65 1.87 2.00; Zr 1.41 0.84 2.81; Zr 1.04 -3.21 0.13"}, "host_atoms_displaced_over_1_Å_at_the_start": {"Ru": 4, "Zr": 1}, "rise_in_the_cell's_pressure_on_insertion_GPa": 2.71, "estimated_change_at_a_relaxed_volume_eV": {"solution_energy": -0.24, "barrier": -0.09}, "at_the_top": {"neighbours": {"Ru": {"count": 3, "shortest_Å": 2.76, "mean_Å": 3.02}, "Zr": {"count": 7, "shortest_Å": 2.91, "mean_Å": 3.12}}, "charge_e": -0.75, "volume_Å³": 25.8, "moment_μB": 0.0, "atoms_near": "Ru -1.77 -0.62 -2.03; Zr 2.49 1.51 0.03; Zr -0.61 -1.93 2.12; Zr 0.45 0.38 -2.89; Ru 0.35 2.74 1.20; Zr -1.66 1.28 2.29; Zr -2.95 -0.98 0.22; Ru 0.01 -2.47 -2.14; Zr 1.72 0.20 2.88; Zr 2.72 -1.30 -1.69; Ru -1.55 -3.16 -0.29"}, "moving_most_across_the_top": "the guest", "at_the_end": {"neighbours": {"Ru": {"count": 5, "shortest_Å": 2.72, "mean_Å": 2.83}, "Zr": {"count": 7, "shortest_Å": 2.91, "mean_Å": 3.04}}, "charge_e": -0.36, "volume_Å³": 19.6, "moment_μB": 0.0}, "jump_Å": 3.13, "neighbours_left_behind": 6, "other_atoms_that_moved_over_1_Å": ["Ru 3.1", "Zr 2.8", "Ru 2.6", "Zr 1.8", "Ru 1.6", "Zr 1.0"], "band": [[0.0, 0.0], [0.1, 0.36], [0.1, 1.79], [0.0, 1.82], [0.1, 1.62], [0.8, 1.86], [1.5, 1.85], [2.5, 1.52], [3.0, 0.97], [3.0, 0.84], [3.1, 0.23]], "other_bands'_tops_eV": ["2.46", "2.62 (unfinished)", "2.85 (unfinished)", "3.76 (unfinished)"], "moved_with_spin": false, "rise_in_the_cell's_pressure_from_start_to_top_GPa": 0.48}}, {"cell": 2, "took_the_site_of_a_host_atom": "Zr", "solution_energy_eV": {"r²SCAN": -0.12, "PBEsol": -0.06, "RPBE": 0.04}, "barrier_eV": {"r²SCAN": 1.64, "PBEsol": 1.88}, "top_over_the_element_eV": {"r²SCAN": 1.52, "PBEsol": 1.81, "RPBE": 1.68}, "end_over_start_eV": {"r²SCAN": 1.38, "PBEsol": 1.54, "RPBE": 1.4}, "log10_of_the_hop's_rate_per_s": {"100 °C": {"r²SCAN": -9.2, "PBEsol": -12.4, "RPBE": -9.2, "spread": 3.2}, "400 °C": {"r²SCAN": 0.9, "PBEsol": -0.9, "RPBE": 0.9, "spread": 1.8}}, "in_r²SCAN": {"start's_distance_from_the_void_Å": 1.8, "at_the_start": {"neighbours": {"Ru": {"count": 5, "shortest_Å": 2.91, "mean_Å": 3.07}, "Zr": {"count": 7, "shortest_Å": 2.93, "mean_Å": 3.13}}, "charge_e": -0.3, "volume_Å³": 21.7, "moment_μB": 0.0, "atoms_near": "Ru 0.87 -2.08 -1.84; Zr 1.81 -1.91 1.29; Ru -0.23 -1.07 2.77; Zr -2.25 1.57 1.18; Zr -1.10 0.03 -2.79; Ru 0.50 2.73 1.27; Zr 2.51 1.79 -0.35; Ru 1.49 0.84 -2.64; Zr -0.30 2.76 -1.50; Zr -2.03 -2.18 1.20; Ru -3.19 -0.35 -0.45; Ru -0.58 1.42 3.05; Zr 2.28 0.65 2.65"}, "host_atoms_displaced_over_1_Å_at_the_start": {"Ru": 1, "Zr": 2}, "rise_in_the_cell's_pressure_on_insertion_GPa": 1.95, "estimated_change_at_a_relaxed_volume_eV": {"solution_energy": -0.13, "barrier": -0.18}, "at_the_top": {"neighbours": {"Ru": {"count": 3, "shortest_Å": 2.74, "mean_Å": 2.96}, "Zr": {"count": 8, "shortest_Å": 3.04, "mean_Å": 3.22}}, "charge_e": -0.26, "volume_Å³": 23.1, "moment_μB": 0.0, "atoms_near": "Ru 0.54 -1.55 -2.19; Ru -0.69 -0.02 2.79; Zr -2.44 -1.32 1.25; Zr -1.20 0.92 -2.70; Zr 2.03 -0.65 2.28; Zr 1.10 2.04 2.20; Zr 2.80 -0.31 -1.55; Ru -0.61 -3.18 0.51; Zr -2.18 2.15 1.24; Zr -2.05 -2.04 -1.76; Zr 2.05 2.68 -0.59; Ru -3.40 0.48 -0.45"}, "moving_most_across_the_top": "Zr, 3.1 Å from the guest", "at_the_end": {"neighbours": {"Ru": {"count": 5, "shortest_Å": 2.73, "mean_Å": 2.95}, "Zr": {"count": 7, "shortest_Å": 2.93, "mean_Å": 3.19}}, "charge_e": -0.14, "volume_Å³": 21.6, "moment_μB": 0.0}, "jump_Å": 1.99, "neighbours_left_behind": 6, "other_atoms_that_moved_over_1_Å": ["Zr 1.9", "Ru 1.3", "Ru 1.2", "Ru 1.2", "Zr 1.1"], "band": [[0.0, 0.0], [0.1, 0.12], [0.1, 0.43], [0.2, 0.84], [0.3, 1.11], [0.5, 1.41], [0.7, 1.63], [0.9, 1.72], [1.3, 1.66], [1.6, 1.52], [2.0, 1.42]], "other_bands'_tops_eV": ["1.91 (unfinished)", "2.67 (unfinished)", "3.38 (unfinished)", "4.21 (unfinished)"], "moved_with_spin": false, "rise_in_the_cell's_pressure_from_start_to_top_GPa": 1.07}}, {"cell": 3, "doubts": ["Some of these results are doubtful; see the notes after them."], "solution_energy_eV": {"r²SCAN": 0.05, "PBEsol": -0.17, "RPBE": 0.12}, "barrier_eV": {"PBEsol": 3.24, "RPBE": 2.93}, "top_over_the_element_eV": {"PBEsol": 3.07, "RPBE": 3.05}, "end_over_start_eV": {"RPBE": 0.12}, "log10_of_the_hop's_rate_per_s": {"100 °C": {"r²SCAN": -28.9, "PBEsol": -30.8, "RPBE": -26.7, "spread": 4.1}, "400 °C": {"r²SCAN": -10.0, "PBEsol": -11.1, "RPBE": -8.8, "spread": 2.3}}, "in_r²SCAN": {"start's_distance_from_the_void_Å": 0.9, "at_the_start": {"neighbours": {"Ru": {"count": 5, "shortest_Å": 2.69, "mean_Å": 2.91}, "Zr": {"count": 7, "shortest_Å": 3.03, "mean_Å": 3.14}}, "charge_e": -0.31, "volume_Å³": 21.1, "moment_μB": 0.0}, "host_atoms_displaced_over_1_Å_at_the_start": {"Ru": 6, "Zr": 11}, "rise_in_the_cell's_pressure_on_insertion_GPa": 1.17, "estimated_change_at_a_relaxed_volume_eV": {"solution_energy": -0.05, "barrier": -0.17}, "at_the_top": {"neighbours": {"Ru": {"count": 5, "shortest_Å": 2.66, "mean_Å": 2.78}, "Zr": {"count": 6, "shortest_Å": 2.83, "mean_Å": 3.17}}, "charge_e": -0.2, "volume_Å³": 21.2, "moment_μB": 0.0, "atoms_near": "Ru -1.72 1.49 -1.37; Ru 0.61 -2.58 0.61; Ru 0.03 -2.11 -1.80; Zr 1.98 0.13 -2.02; Zr -0.29 -0.46 2.78; Ru -2.77 -0.07 0.68; Ru 1.36 2.45 -0.76; Zr -1.22 2.56 0.97; Zr -1.92 -2.60 0.84; Zr -2.61 -1.16 -1.92; Zr 2.97 -1.93 0.27"}, "moving_most_across_the_top": "the guest", "at_the_end": {"neighbours": {"Ru": {"count": 6, "shortest_Å": 2.72, "mean_Å": 2.81}, "Zr": {"count": 6, "shortest_Å": 2.85, "mean_Å": 3.14}}, "charge_e": -0.11, "volume_Å³": 18.6, "moment_μB": 0.0}, "jump_Å": 3.03, "neighbours_left_behind": 8, "other_atoms_that_moved_over_1_Å": ["Ru 2.5", "Ru 1.6", "Ru 1.0"], "band": [[0.0, 0.0], [0.3, 0.65], [0.8, 1.93], [2.6, 3.17], [3.0, 3.11], [3.1, 2.6], [2.9, 2.35], [3.0, 2.4], [3.2, 2.57], [3.2, 0.52], [3.0, 0.06]], "moved_with_spin": false, "rise_in_the_cell's_pressure_from_start_to_top_GPa": 1.38}, "notes_on_the_results": {"doubts": ["The guest was still finding lower places when its search ended, so fewer ways out of the last were tried."]}}, {"cell": 3, "took_the_site_of_a_host_atom": "Zr", "doubts": ["Some of these results are doubtful; see the notes after them."], "solution_energy_eV": {"r²SCAN": 0.55, "PBEsol": 0.47, "RPBE": 0.72}, "barrier_eV": {"r²SCAN": 0.28, "PBEsol": 0.39, "RPBE": 0.29}, "top_over_the_element_eV": {"r²SCAN": 0.83, "PBEsol": 0.85, "RPBE": 1.01}, "end_over_start_eV": {"r²SCAN": 0.24, "PBEsol": 0.29, "RPBE": 0.21}, "log10_of_the_hop's_rate_per_s": {"100 °C": {"r²SCAN": 9.1, "PBEsol": 7.7, "RPBE": 8.9, "spread": 1.4}, "400 °C": {"r²SCAN": 11.0, "PBEsol": 10.3, "RPBE": 10.9, "spread": 0.7}}, "in_r²SCAN": {"start's_distance_from_the_void_Å": 2.1, "at_the_start": {"neighbours": {"Ru": {"count": 5, "shortest_Å": 2.76, "mean_Å": 2.92}, "Zr": {"count": 6, "shortest_Å": 2.98, "mean_Å": 3.08}}, "charge_e": -0.29, "volume_Å³": 21.5, "moment_μB": 0.0, "atoms_near": "Ru -2.57 0.90 -0.48; Ru 2.29 1.47 0.72; Ru -1.71 0.35 2.27; Zr 1.95 -2.23 0.29; Zr -2.21 -1.86 0.73; Ru -0.19 -2.76 -1.20; Zr -0.71 1.38 -2.59; Zr 0.57 1.29 2.76; Zr 2.49 0.28 -1.88; Ru -1.82 -1.10 -2.32; Zr -0.44 3.19 0.32"}, "host_atoms_displaced_over_1_Å_at_the_start": {"Ru": 3, "Zr": 1}, "rise_in_the_cell's_pressure_on_insertion_GPa": 1.53, "estimated_change_at_a_relaxed_volume_eV": {"solution_energy": -0.08, "barrier": -0.04}, "at_the_top": {"neighbours": {"Ru": {"count": 3, "shortest_Å": 2.56, "mean_Å": 2.78}, "Zr": {"count": 7, "shortest_Å": 2.77, "mean_Å": 3.05}}, "charge_e": -0.46, "volume_Å³": 21.5, "moment_μB": 0.0, "atoms_near": "Ru -0.97 -2.34 0.41; Ru -2.51 -0.37 -0.88; Zr 2.28 1.38 -0.75; Zr -0.37 1.81 2.19; Zr 1.20 -1.61 2.07; Zr -0.40 -0.27 -2.91; Zr -1.37 2.40 -1.06; Ru 2.11 1.26 1.87; Zr 0.82 -2.96 -1.44; Zr -2.58 -0.99 2.18"}, "moving_most_across_the_top": "the guest", "at_the_end": {"neighbours": {"Ru": {"count": 4, "shortest_Å": 2.62, "mean_Å": 2.86}, "Zr": {"count": 7, "shortest_Å": 2.72, "mean_Å": 3.05}}, "charge_e": -0.49, "volume_Å³": 21.3, "moment_μB": 0.0}, "jump_Å": 2.71, "neighbours_left_behind": 5, "other_atoms_that_moved_over_1_Å": ["Zr 2.6", "Ru 1.1", "Ru 1.1"], "band": [[0.0, 0.0], [0.2, 0.14], [0.6, 0.33], [0.8, 0.29], [0.9, 0.24], [1.1, 0.21], [1.4, 0.3], [1.9], [2.5, 0.32], [2.7, 0.28]], "other_bands'_tops_eV": ["1.23 (unfinished)"], "moved_with_spin": false, "rise_in_the_cell's_pressure_from_start_to_top_GPa": 0.37}, "notes_on_the_results": {"doubts": ["The end lies under 0.05 eV below the top, on the band or in the single points, so the guest may fall straight back."]}}], "run_times": ["a search for paths on the learned potential PET-MAD-S 1.6 (101 atoms): 2,324 s on 16 vCPUs (Intel Xeon).", "r²SCAN relaxations and elastic bands in our DFT code, for a guest in a void, 17 runs (101 atoms): 32 to 250 s each on one H100.", "searches for saddles and their ends with a learned potential, and not DFT, 10 runs (101 atoms): 6 to 129 s each on one shared H100.", "searches for lower electronic states, and single points in r²SCAN, PBEsol and RPBE, in our DFT code, 7 runs (100 to 101 atoms): 48 to 147 s each on one H100.", "a search for paths on the learned potential PET-MAD-S 1.6, 2 runs (101 atoms): 1,505 to 2,452 s each on 4 vCPUs (AMD EPYC, Intel Xeon).", "r²SCAN relaxation of an element's crystal in our DFT code (1 atoms): 19 s on 8 vCPUs (AMD EPYC).", "PBEsol relaxation of an element's crystal in our DFT code (1 atoms): 16 s on 8 vCPUs (AMD EPYC).", "RPBE relaxation of an element's crystal in our DFT code (1 atoms): 20 s on 8 vCPUs (AMD EPYC).", "searches for lower electronic states, and single points in r²SCAN, PBEsol and RPBE, in our DFT code, 2 runs (100 atoms): 42 to 43 s each on one H200."]}